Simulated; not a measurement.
{"formula": "LaTaON2", "space_group": "P2_1/c", "property": "relaxed structure and formation energy", "method": {"name": "r²SCAN", "program": "dft", "known_error": "On compounds other than oxides and halides in our tests, it missed measured formation enthalpies by 0.06 eV per atom and volumes by 1.6% on average. Its competing phases and elements may have used any of our builds. Put on one zero, their energies agreed within 0.13 meV per atom in nine of ten, but about one magnetic run in fifty ended in another state."}, "notes": ["A learned potential took the relaxation's first steps, and DFT finished it. No distortion of lower symmetry was looked for, except any that an order of spins or orbitals brings, so the crystal may be unstable against one.", "The values with spin–orbit coupling rest on a further run, with no atom moved. All the others leave it out.", "The hull is built from a list of measured and predicted phases of these elements, in the same method. Most of those were relaxed by a learned potential and then loosely by DFT, which in a few left the potential's cell as it was.", "In our tests the cohesive energies of 22 transition metals missed by 0.4 eV per atom on average, and a compound carries its elements' errors in proportion.", "A label such as La1 counts that element's sites, in the structure's order.", "The formation energy is relative to double hcp La, bcc Ta, O₂ molecules and N₂ molecules.", "The gap in r²SCAN is typically 20 to 30% too narrow, by our tests."], "structure": {"cell": {"a": 8.045, "b": 8.17, "c": 11.388, "beta": 134.96}, "sites": [["La", "4e", 0.0221, 0.2433, 0.0103], ["La", "4e", 0.4758, 0.7438, 0.4871], ["Ta", "4e", 0.0165, 0.0075, 0.2617], ["Ta", "4e", 0.493, 0.506, 0.2387], ["O", "4e", 0.22, 0.5382, 0.4993], ["O", "4e", 0.2989, 0.0328, 0.7991], ["N", "4e", 0.0053, 0.7486, 0.2217], ["N", "4e", 0.201, 0.5297, 0.9996], ["N", "4e", 0.2838, 0.0242, 0.283], ["N", "4e", 0.485, 0.246, 0.2117]], "relaxed_in": "r²SCAN", "before_relaxation": {"source": "a calculated one from the Open Quantum Materials Database", "space_group": "P2_1/c", "cell": {"a": 8.044, "b": 8.15, "c": 11.378, "beta": 134.93}, "sites": [["La", "4e", 0.0259, 0.2436, 0.0121], ["La", "4e", 0.4722, 0.7453, 0.4853], ["Ta", "4e", 0.0156, 0.0059, 0.2611], ["Ta", "4e", 0.4927, 0.5042, 0.2386], ["O", "4e", 0.2156, 0.5397, 0.4993], ["O", "4e", 0.3019, 0.0346, 0.8022], ["N", "4e", 0.0079, 0.7498, 0.2212], ["N", "4e", 0.1977, 0.5315, 0.9994], ["N", "4e", 0.2881, 0.0269, 0.2871], ["N", "4e", 0.4835, 0.2474, 0.2092]]}}, "values": {"formation_energy_eV_per_atom": -2.24, "energy_above_hull_meV_per_atom": 10, "cohesive_energy_eV_per_atom": 7.1, "band_gap_eV": 1.21, "gap_is_direct": true, "least_direct_gap_eV": 1.21, "density_g_per_cm3": 9.13, "volume_Å3_per_atom": 13.24, "magnetic_order": "none", "formation_energy_with_spin_orbit_eV_per_atom": -2.238, "band_gap_with_spin_orbit_eV": 1.16, "least_direct_gap_with_spin_orbit_eV": 1.16, "dimensions_of_bonding": 3, "is_polar": false, "nearest_neighbours_Å": {"Ta–N": 1.98, "Ta–O": 2.13, "La–O": 2.44, "La–N": 2.49}, "neighbours": {"La1": "6 N at 2.49 to 3.08 Å and 3 O (1 at 2.51, 1 at 2.85 and 1 at 2.96 Å) [2 more N at 3.21 to 3.22 Å]", "La2": "3 O (1 at 2.44, 1 at 2.72 and 1 at 2.74 Å) and 6 N at 2.50 to 3.03 Å [1 more N at 3.22 Å]", "Ta1 and Ta2": "4 N at 1.98 to 2.15 Å and 2 O at 2.13 to 2.15 Å [TaN₄O₂ octahedron, angles 81 to 98°]", "O1 and O2": "2 Ta at 2.13 to 2.15 Å (148 to 160° apart) and 3 La at 2.44 to 2.96 Å", "N1 and N4": "2 Ta at 2.00 to 2.15 Å (160° apart) and 3 La (2 at 2.49 to 2.70 and 1 at 3.03 to 3.08 Å)", "N2 and N3": "2 Ta at 1.98 to 1.99 Å (151 to 167° apart) and 3 La at 2.53 to 2.96 Å"}, "shortest_distances_of_other_pairs_Å": {"La–Ta": 3.37, "Ta–Ta": 3.85, "La–La": 3.98}, "lowest_mixture_of_other_formulas": [{"formula": "La2TaON3", "space_group": "I4mm", "share_of_atoms": 0.509, "formation_energy_eV_per_atom": -2.111, "structure_is_from": "our own calculations"}, {"formula": "Ta3N5", "space_group": "Cmcm", "share_of_atoms": 0.291, "formation_energy_eV_per_atom": -1.274, "structure_is_from": "the Materials Project"}, {"formula": "La3TaO7", "space_group": "Cmcm", "share_of_atoms": 0.2, "formation_energy_eV_per_atom": -3.646, "structure_is_from": "the Materials Project"}], "energy_above_that_mixture_meV_per_atom": -65}, "measured": ["Measured on LaTaON2 (monoclinic perovskite, C2/m): band gap 1.95 eV (powder, UV-vis diffuse reflectance).", "Measured on LaTaN2O (alloy, Imma): band gap 2.0 eV (optical measurement).", "Measured on LaTaON2 (phase not stated): optical gap 2.0 eV (powder, diffuse reflectance onset)."], "notes_on_the_results": {"notes": ["Through its 3 O and 6 N, each La shares faces with 2 Ta, edges with 6 La and 6 Ta, and corners with 6 La. Through its 2 O and 4 N, each Ta shares faces with 2 La, edges with 6 La, and corners with 6 Ta (Ta–N/O–Ta 148 to 167°).", "The crystal lies 10 meV per atom above another structure of this formula, one from OQMD in space group P1. That structure has a formation energy of −2.250 eV per atom and 13.3 Å³ per atom, and is listed with 40 atoms in its primitive cell. On its own mesh of k-points, that structure's gap is 1.7 eV in r²SCAN.", "No moments survive from a start with parallel spins.", "The band gap is direct, at Γ."]}, "run_times": {"relaxation_and_ground_state": ["The learned potential PET-MAD, first guess at the structure, which DFT may not use (40 atoms): 11 s on 4 vCPUs (AMD EPYC).", "r²SCAN single point, 2 runs (40 atoms): 9 s (3×3×3 k-mesh, spin-polarised) and 38 s (90 k-points) on 16 vCPUs.", "r²SCAN single point (40 atoms, 16 k-points): 23 s on 4 vCPUs (Intel Xeon).", "r²SCAN relaxation (40 atoms, 3×3×3 k-mesh, 7 steps): 23 s on 16 vCPUs (Intel Xeon).", "r²SCAN single point with band energies, 2 runs (40 atoms, 3×3×3 k-mesh): 5 s (bands at 5 k-points) and 35 s (bands at 53 k-points) on 16 vCPUs.", "r²SCAN+SOC single point with band energies (40 atoms, 16 k-points, bands at 10 k-points): 21 s on 16 vCPUs (AMD EPYC).", "Together these used 37 vCPU-minutes."]}}